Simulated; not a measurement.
{"material": "amorphous Al₀.₆Ba₀.₄O₁.₃ on Si", "family": "amorphous insulators on silicon, germanium and other cubic channels", "design": {"channel": "Si", "host": "Al", "guest": "Ba", "share": 0.4, "nitrogen": 0}, "what": "one periodic stack of amorphous Al₀.₆Ba₀.₄O₁.₃ and Si(001), with two interfaces", "formula": "Al30Ba20O81Si88", "method": "A stack is periodic, with two abrupt interfaces on Si(001), and has no native oxide, interlayer, hydrogen or fixed charge. The insulator has just enough extra anions to take the electrons of the faces' cut bonds. The insulator was melted and quenched between the faces by the learned potential PET-MAD, with every mass set to 25 u, under restraints that keep the channel whole, its back bonds free of anions, the anions apart and the film unpolarised. Then r²SCAN relaxed it for up to about eight steps at one k-point, with the channel's inner planes held, and lined up the two sides by the potentials at their atoms. The insulator's edges are medians over 6 cells of the glass alone, which PET-MAD quenched and r²SCAN relaxed. They are from PBE0 with 1/ε∞ of exact exchange, in one snapshot of PET-MAD's zero-point and 300 K vibrations. The channel's edges are HSE06's at r²SCAN's lattice, with the valence edge raised as spin–orbit coupling raises r²SCAN's. The code is our DFT code, but for the channel's lattice and spin–orbit shift and the glass's ε∞, which are VASP's.", "check_against_measurements": {"summary": "This method failed its check, against internal photoemission from one group on 12 channels and photoemission from seven groups on silicon. Between channels, a change in the insulator's conduction edge over the channel's valence edge was 0.68 eV off (root mean square), where 0.5 was allowed and predicting no change gives 0.70. A change of insulator was 0.69 eV off for electrons, against 0.64, and 0.87 for holes, against 0.92. Without silica, both were about twice as far off as predicting no change. Against internal photoemission, the conduction edges of insulators other than silica lay 0.5 eV too low on silicon, on average, and 0.5 eV too high on germanium. Barriers for holes were 0.7 eV too high on average, and Al₂O₃'s and HfO₂'s on silicon 0.9 to 2.3 eV too high. Nine of the alloy channels weren't compared, SiGe among them. The channel's gap, which the barrier for electrons subtracts, is unchecked, as are the density, the permittivity and the bonds.", "properties": {}}, "caveats": ["The potential feels no long-range field, and it sets where the ions near the interface end up, and so the interface's dipole. Melting eight pairs again in r²SCAN moved their mean barriers by up to 0.7 eV, and the standard errors leave that out.", "A stack has a gap if r²SCAN gives it over 0.3 eV at its one k-point. The others are averaged in, and the mean is unsound if they are the majority.", "By our own rule, a cell is partly crystallised if its cations' strongest Bragg peak is over half a perfect crystal's. Glassy ones have 0.15 to 0.4 of it, and some lie between.", "The hybrid's gaps of these glasses can miss those of real films by about 2 eV either way. Silica's is 9.9 eV against a measured 8.9 (Afanas'ev and Stesmans, 2000)."], "why_null": "On silicon, melts by this potential put the conduction edges of Al₂O₃, AlN and ZrO₂ 0.9 to 1.7 eV below those from internal photoemission, so such melts' barriers are left null where the cations are mostly Al or mostly Zr.", "against_photoemission": "This very pair wasn't compared. In the check's Al₂O₃ on Si, the insulator's conduction edge over the channel's valence edge is 1.37 eV below the median of 4 series of measurements (whose values span 0.6 eV), and the barrier for holes is 1.87 eV above the median of 6 series of measurements (whose values span 1.0 eV). This design may miss by another amount.", "this_stack": {"electron_barrier_ev": null, "hole_barrier_ev": null, "r2scan_gap_at_one_k_point_ev": 1.161}, "mean_of_all_stacks": {"electron_barrier_ev": null, "hole_barrier_ev": null, "percent_with_a_gap": 100.0}, "partly_crystallised": false, "strongest_bragg_peak_of_the_cations": 0.185, "mean_atom_of_the_channel_faces": {"bonds_to_insulator_anions": 2.0, "bonds_to_insulator_cations": 0.0, "bonds_along_the_face": 0.0, "share_with_under_four_bonds": 0.0}, "largest_force_left_ev_angstrom": 0.108, "quench_ps": 13.8, "structure_from_learned_potential": {"lattice_angstrom": [[10.88, 0.0, 0.0], [0.0, 10.88, 0.0], [0.0, 0.0, 33.12]], "sites_fractional": [["Si", 0.005, 0.0109, 0.4154], ["Si", 0.2069, 0.2328, 0.4142], ["Si", 0.0108, 0.5322, 0.4168], ["Si", 0.2351, 0.7347, 0.4166], ["Si", 0.5031, 0.0365, 0.4053], ["Si", 0.7315, 0.229, 0.4055], ["Si", 0.5162, 0.5251, 0.4129], ["Si", 0.7211, 0.7434, 0.4116], ["Si", 0.1092, 0.3809, 0.3735], ["Si", 0.359, 0.1417, 0.368], ["Si", 0.1244, 0.8753, 0.3743], ["Si", 0.3715, 0.6278, 0.3718], ["Si", 0.6252, 0.3836, 0.3702], ["Si", 0.8729, 0.1154, 0.369], ["Si", 0.6138, 0.8814, 0.37], ["Si", 0.8715, 0.6347, 0.3727], ["Si", 0.9969, 0.2496, 0.3296], ["Si", 0.2468, 0.9986, 0.3297], ["Si", 0.0006, 0.7535, 0.3304], ["Si", 0.2473, 0.4967, 0.3309], ["Si", 0.4988, 0.2567, 0.3286], ["Si", 0.7474, 0.995, 0.328], ["Si", 0.4957, 0.7494, 0.329], ["Si", 0.7538, 0.5043, 0.3294], ["Si", 0.125, 0.125, 0.2874], ["Si", 0.375, 0.375, 0.2874], ["Si", 0.125, 0.625, 0.2874], ["Si", 0.375, 0.875, 0.2874], ["Si", 0.625, 0.125, 0.2874], ["Si", 0.875, 0.375, 0.2874], ["Si", 0.625, 0.625, 0.2874], ["Si", 0.875, 0.875, 0.2874], ["Si", 0.0, 0.0, 0.2464], ["Si", 0.25, 0.25, 0.2464], ["Si", 0.0, 0.5, 0.2464], ["Si", 0.25, 0.75, 0.2464], ["Si", 0.5, 0.0, 0.2464], ["Si", 0.75, 0.25, 0.2464], ["Si", 0.5, 0.5, 0.2464], ["Si", 0.75, 0.75, 0.2464], ["Si", 0.125, 0.375, 0.2053], ["Si", 0.375, 0.125, 0.2053], ["Si", 0.125, 0.875, 0.2053], ["Si", 0.375, 0.625, 0.2053], ["Si", 0.625, 0.375, 0.2053], ["Si", 0.875, 0.125, 0.2053], ["Si", 0.625, 0.875, 0.2053], ["Si", 0.875, 0.625, 0.2053], ["Si", 0.0, 0.25, 0.1642], ["Si", 0.25, 0.0, 0.1642], ["Si", 0.0, 0.75, 0.1642], ["Si", 0.25, 0.5, 0.1642], ["Si", 0.5, 0.25, 0.1642], ["Si", 0.75, 0.0, 0.1642], ["Si", 0.5, 0.75, 0.1642], ["Si", 0.75, 0.5, 0.1642], ["Si", 0.125, 0.125, 0.1232], ["Si", 0.375, 0.375, 0.1232], ["Si", 0.125, 0.625, 0.1232], ["Si", 0.375, 0.875, 0.1232], ["Si", 0.625, 0.125, 0.1232], ["Si", 0.875, 0.375, 0.1232], ["Si", 0.625, 0.625, 0.1232], ["Si", 0.875, 0.875, 0.1232], ["Si", 0.0069, 0.9948, 0.0839], ["Si", 0.2549, 0.248, 0.0823], ["Si", 0.0024, 0.4986, 0.0812], ["Si", 0.2529, 0.7518, 0.0806], ["Si", 0.5049, 0.9988, 0.0803], ["Si", 0.7549, 0.2454, 0.0823], ["Si", 0.4961, 0.505, 0.0834], ["Si", 0.7567, 0.7462, 0.0814], ["Si", 0.1315, 0.3741, 0.0413], ["Si", 0.3863, 0.132, 0.0394], ["Si", 0.1376, 0.8865, 0.0397], ["Si", 0.3848, 0.6355, 0.0386], ["Si", 0.6286, 0.3812, 0.0465], ["Si", 0.8853, 0.1159, 0.0432], ["Si", 0.6403, 0.8783, 0.04], ["Si", 0.8865, 0.6253, 0.0381], ["Si", 0.0242, 0.2235, 0.0037], ["Si", 0.2466, 0.0319, 0.9967], ["Si", 0.0015, 0.7735, 0.9999], ["Si", 0.2764, 0.485, 0.0027], ["Si", 0.4994, 0.2822, 0.0014], ["Si", 0.7904, 0.9773, 0.9979], ["Si", 0.5389, 0.74, 0.9975], ["Si", 0.7296, 0.5158, 0.004], ["O", 0.1881, 0.2415, 0.7868], ["Ba", 0.999, 0.2836, 0.5954], ["Al", 0.5009, 0.0469, 0.5782], ["O", 0.2869, 0.767, 0.4611], ["Al", 0.6934, 0.7939, 0.5675], ["Al", 0.0826, 0.5838, 0.936], ["O", 0.3869, 0.1011, 0.6176], ["O", 0.5752, 0.905, 0.574], ["O", 0.0205, 0.8286, 0.7398], ["Al", 0.8156, 0.4388, 0.8494], ["Ba", 0.2959, 0.7663, 0.9185], ["O", 0.8084, 0.8746, 0.7853], ["O", 0.748, 0.0329, 0.9557], ["O", 0.4332, 0.0075, 0.4468], ["O", 0.3787, 0.7002, 0.843], ["O", 0.848, 0.9063, 0.8689], ["O", 0.5206, 0.3391, 0.6434], ["Ba", 0.7428, 0.5306, 0.4908], ["O", 0.6386, 0.6286, 0.9892], ["Al", 0.9225, 0.3822, 0.9321], ["Al", 0.9215, 0.949, 0.7564], ["O", 0.1537, 0.9055, 0.8801], ["Al", 0.3924, 0.2448, 0.6463], ["Al", 0.8234, 0.9122, 0.4877], ["O", 0.513, 0.7947, 0.9533], ["O", 0.324, 0.4859, 0.5622], ["O", 0.4187, 0.0619, 0.5335], ["Ba", 0.2972, 0.2971, 0.9215], ["Ba", 0.6935, 0.6449, 0.7699], ["O", 0.7857, 0.9407, 0.6532], ["Ba", 0.5206, 0.5774, 0.6044], ["O", 0.9869, 0.0603, 0.789], ["O", 0.9693, 0.4149, 0.8314], ["O", 0.9653, 0.4983, 0.461], ["Al", 0.5497, 0.3791, 0.8394], ["O", 0.7269, 0.04, 0.4878], ["Al", 0.3454, 0.0899, 0.725], ["O", 0.5491, 0.4106, 0.8915], ["O", 0.722, 0.7264, 0.6154], ["O", 0.8934, 0.8702, 0.9839], ["Al", 0.1366, 0.6133, 0.6495], ["O", 0.6201, 0.1608, 0.5897], ["Ba", 0.7465, 0.7103, 0.909], ["Ba", 0.2653, 0.7903, 0.742], ["Al", 0.7301, 0.7907, 0.6642], ["O", 0.213, 0.9581, 0.7996], ["O", 0.2531, 0.4171, 0.8468], ["Al", 0.6545, 0.261, 0.6316], ["O", 0.385, 0.3813, 0.9908], ["O", 0.6217, 0.6327, 0.4254], ["O", 0.6468, 0.0603, 0.8278], ["O", 0.1307, 0.6251, 0.4241], ["O", 0.0676, 0.361, 0.906], ["O", 0.8238, 0.8516, 0.5381], ["O", 0.7524, 0.3546, 0.6013], ["Ba", 0.2124, 0.4151, 0.7286], ["Al", 0.095, 0.4497, 0.8623], ["O", 0.7367, 0.4324, 0.9637], ["Al", 0.7658, 0.0558, 0.6889], ["O", 0.7504, 0.4403, 0.7347], ["O", 0.0879, 0.502, 0.6125], ["O", 0.8606, 0.1976, 0.5399], ["O", 0.0788, 0.7658, 0.6508], ["Al", 0.1415, 0.087, 0.7792], ["Al", 0.4776, 0.819, 0.8267], ["O", 0.8027, 0.5967, 0.8486], ["O", 0.4509, 0.2412, 0.8373], ["O", 0.0237, 0.2877, 0.7015], ["Al", 0.2855, 0.2631, 0.8277], ["Ba", 0.2478, 0.5085, 0.4901], ["O", 0.1039, 0.0968, 0.6451], ["Ba", 0.2109, 0.0272, 0.4967], ["O", 0.3676, 0.2265, 0.6974], ["Al", 0.2238, 0.1243, 0.6093], ["O", 0.6685, 0.301, 0.5145], ["Al", 0.6548, 0.3564, 0.9259], ["O", 0.251, 0.2766, 0.4584], ["Al", 0.4938, 0.0892, 0.8172], ["Al", 0.7347, 0.9226, 0.831], ["O", 0.6527, 0.0318, 0.7252], ["Al", 0.2491, 0.9914, 0.8497], ["Ba", 0.5475, 0.0141, 0.9208], ["O", 0.4698, 0.4769, 0.8064], ["O", 0.0797, 0.7299, 0.9605], ["Ba", 0.8937, 0.2798, 0.7725], ["O", 0.8417, 0.7046, 0.691], ["O", 0.111, 0.1173, 0.426], ["O", 0.625, 0.6723, 0.54], ["O", 0.1783, 0.0761, 0.7267], ["O", 0.1349, 0.1331, 0.9839], ["O", 0.5022, 0.834, 0.7744], ["O", 0.94, 0.2607, 0.9658], ["Al", 0.3359, 0.558, 0.8198], ["O", 0.7003, 0.3632, 0.8207], ["O", 0.4699, 0.4731, 0.4556], ["Ba", 0.4738, 0.2302, 0.4808], ["O", 0.6214, 0.8159, 0.8497], ["O", 0.7601, 0.794, 0.4563], ["O", 0.2219, 0.5233, 0.9582], ["O", 0.8003, 0.349, 0.897], ["O", 0.2335, 0.1491, 0.8619], ["O", 0.9158, 0.0535, 0.7127], ["Ba", 0.5839, 0.2826, 0.7367], ["Al", 0.7803, 0.1886, 0.4926], ["O", 0.961, 0.9615, 0.4604], ["O", 0.7993, 0.2676, 0.4473], ["Ba", 0.974, 0.0575, 0.9048], ["O", 0.1134, 0.6, 0.8838], ["O", 0.5574, 0.2509, 0.9561], ["O", 0.0734, 0.5886, 0.6988], ["O", 0.6058, 0.7843, 0.6975], ["O", 0.6111, 0.1408, 0.417], ["O", 0.9368, 0.5352, 0.9453], ["O", 0.4228, 0.1167, 0.771], ["O", 0.2317, 0.5886, 0.7821], ["Ba", 0.9672, 0.9175, 0.6028], ["Al", 0.0565, 0.1325, 0.6945], ["O", 0.7377, 0.2065, 0.6716], ["Ba", 0.5077, 0.8464, 0.4955], ["Al", 0.5474, 0.9063, 0.7268], ["Al", 0.7222, 0.2545, 0.5607], ["O", 0.1421, 0.0945, 0.5664], ["O", 0.4038, 0.9535, 0.7073], ["Ba", 0.0193, 0.7629, 0.8306], ["Ba", 0.8633, 0.4646, 0.6745], ["Al", 0.9955, 0.7349, 0.6977], ["O", 0.291, 0.5595, 0.6463], ["Al", 0.2463, 0.4569, 0.606], ["O", 0.3159, 0.995, 0.9558], ["O", 0.255, 0.2947, 0.6203], ["O", 0.4148, 0.9672, 0.8473]]}, "structure_after_r2scan": {"lattice_angstrom": [[10.88, 0.0, 0.0], [0.0, 10.88, 0.0], [0.0, 0.0, 33.12]], "sites_fractional": [["Si", 0.004, 0.0089, 0.4134], ["Si", 0.2056, 0.2299, 0.4127], ["Si", 0.0104, 0.5272, 0.4147], ["Si", 0.2327, 0.732, 0.4141], ["Si", 0.4999, 0.0367, 0.4053], ["Si", 0.7269, 0.2265, 0.4043], ["Si", 0.5138, 0.5191, 0.4109], ["Si", 0.7216, 0.7349, 0.4092], ["Si", 0.1085, 0.3779, 0.3722], ["Si", 0.3577, 0.1396, 0.3672], ["Si", 0.1231, 0.8745, 0.3729], ["Si", 0.3699, 0.6252, 0.3707], ["Si", 0.6244, 0.3817, 0.3689], ["Si", 0.8695, 0.1139, 0.3683], ["Si", 0.6134, 0.8803, 0.3707], ["Si", 0.8711, 0.6301, 0.3709], ["Si", 0.9952, 0.2474, 0.329], ["Si", 0.2461, 0.9978, 0.3288], ["Si", 0.0001, 0.7517, 0.3295], ["Si", 0.2458, 0.495, 0.33], ["Si", 0.4977, 0.2544, 0.3281], ["Si", 0.7453, 0.9927, 0.3276], ["Si", 0.4959, 0.7488, 0.3289], ["Si", 0.7526, 0.5021, 0.3283], ["Si", 0.125, 0.125, 0.2874], ["Si", 0.375, 0.375, 0.2874], ["Si", 0.125, 0.625, 0.2874], ["Si", 0.375, 0.875, 0.2874], ["Si", 0.625, 0.125, 0.2874], ["Si", 0.875, 0.375, 0.2874], ["Si", 0.625, 0.625, 0.2874], ["Si", 0.875, 0.875, 0.2874], ["Si", 0.0, 0.0, 0.2464], ["Si", 0.25, 0.25, 0.2464], ["Si", 0.0, 0.5, 0.2464], ["Si", 0.25, 0.75, 0.2464], ["Si", 0.5, 0.0, 0.2464], ["Si", 0.75, 0.25, 0.2464], ["Si", 0.5, 0.5, 0.2464], ["Si", 0.75, 0.75, 0.2464], ["Si", 0.125, 0.375, 0.2053], ["Si", 0.375, 0.125, 0.2053], ["Si", 0.125, 0.875, 0.2053], ["Si", 0.375, 0.625, 0.2053], ["Si", 0.625, 0.375, 0.2053], ["Si", 0.875, 0.125, 0.2053], ["Si", 0.625, 0.875, 0.2053], ["Si", 0.875, 0.625, 0.2053], ["Si", 0.0, 0.25, 0.1642], ["Si", 0.25, 0.0, 0.1642], ["Si", 0.0, 0.75, 0.1642], ["Si", 0.25, 0.5, 0.1642], ["Si", 0.5, 0.25, 0.1642], ["Si", 0.75, 0.0, 0.1642], ["Si", 0.5, 0.75, 0.1642], ["Si", 0.75, 0.5, 0.1642], ["Si", 0.125, 0.125, 0.1232], ["Si", 0.375, 0.375, 0.1232], ["Si", 0.125, 0.625, 0.1232], ["Si", 0.375, 0.875, 0.1232], ["Si", 0.625, 0.125, 0.1232], ["Si", 0.875, 0.375, 0.1232], ["Si", 0.625, 0.625, 0.1232], ["Si", 0.875, 0.875, 0.1232], ["Si", 0.0067, 0.9933, 0.0834], ["Si", 0.2535, 0.2483, 0.0821], ["Si", 0.0018, 0.4983, 0.0807], ["Si", 0.2525, 0.7503, 0.0807], ["Si", 0.5031, 0.0005, 0.0809], ["Si", 0.7543, 0.2452, 0.0825], ["Si", 0.4968, 0.5037, 0.0831], ["Si", 0.7554, 0.746, 0.0811], ["Si", 0.1281, 0.3711, 0.0403], ["Si", 0.3824, 0.1296, 0.0392], ["Si", 0.1355, 0.8803, 0.0389], ["Si", 0.3807, 0.6318, 0.0383], ["Si", 0.6272, 0.3775, 0.0457], ["Si", 0.88, 0.1128, 0.0435], ["Si", 0.6348, 0.879, 0.0406], ["Si", 0.8814, 0.621, 0.0372], ["Si", 0.0197, 0.2172, 0.004], ["Si", 0.2437, 0.0269, 0.9963], ["Si", 0.9959, 0.7689, 0.9992], ["Si", 0.2747, 0.48, 0.0016], ["Si", 0.4954, 0.2791, 0.0015], ["Si", 0.7844, 0.9744, 0.998], ["Si", 0.5314, 0.7425, 0.9986], ["Si", 0.7202, 0.5159, 0.0024], ["O", 0.1865, 0.2129, 0.7849], ["Ba", 0.0075, 0.2579, 0.5833], ["Al", 0.4975, 0.0134, 0.5757], ["O", 0.2837, 0.7637, 0.459], ["Al", 0.6916, 0.7656, 0.5634], ["Al", 0.0755, 0.5745, 0.9358], ["O", 0.3852, 0.0665, 0.6152], ["O", 0.5694, 0.8717, 0.5702], ["O", 0.0146, 0.7936, 0.736], ["Al", 0.8126, 0.4167, 0.849], ["Ba", 0.2961, 0.7452, 0.9171], ["O", 0.8093, 0.8452, 0.7844], ["O", 0.7419, 0.0246, 0.9548], ["O", 0.4277, 0.0049, 0.4462], ["O", 0.3718, 0.674, 0.8401], ["O", 0.842, 0.8821, 0.8682], ["O", 0.5226, 0.307, 0.6378], ["Ba", 0.7415, 0.5056, 0.4851], ["O", 0.6376, 0.6378, 0.9912], ["Al", 0.928, 0.3595, 0.9291], ["Al", 0.9188, 0.9168, 0.7528], ["O", 0.1513, 0.8818, 0.8791], ["Al", 0.3948, 0.2126, 0.6421], ["Al", 0.8258, 0.8954, 0.4851], ["O", 0.5045, 0.7922, 0.9534], ["O", 0.3264, 0.4513, 0.5571], ["O", 0.4159, 0.0339, 0.5315], ["Ba", 0.2873, 0.265, 0.9233], ["Ba", 0.6884, 0.6078, 0.7693], ["O", 0.7809, 0.9052, 0.6493], ["Ba", 0.5222, 0.5463, 0.5981], ["O", 0.9855, 0.0322, 0.7833], ["O", 0.9672, 0.3965, 0.8313], ["O", 0.9696, 0.4894, 0.4593], ["Al", 0.5487, 0.3517, 0.8367], ["O", 0.7207, 0.016, 0.4818], ["Al", 0.3469, 0.0548, 0.7205], ["O", 0.5425, 0.3793, 0.8886], ["O", 0.7172, 0.6932, 0.6107], ["O", 0.8912, 0.8702, 0.9838], ["Al", 0.1392, 0.5817, 0.645], ["O", 0.6194, 0.1253, 0.5866], ["Ba", 0.7345, 0.686, 0.908], ["Ba", 0.26, 0.7605, 0.7407], ["Al", 0.7282, 0.7539, 0.6601], ["O", 0.2072, 0.9307, 0.7983], ["O", 0.252, 0.3945, 0.8443], ["Al", 0.6561, 0.2248, 0.6285], ["O", 0.3847, 0.3797, 0.9882], ["O", 0.6188, 0.6276, 0.4228], ["O", 0.6427, 0.0326, 0.8242], ["O", 0.1277, 0.6235, 0.4217], ["O", 0.069, 0.3312, 0.9034], ["O", 0.8207, 0.8329, 0.5353], ["O", 0.7633, 0.3103, 0.599], ["Ba", 0.2159, 0.3816, 0.7238], ["Al", 0.0955, 0.4282, 0.8616], ["O", 0.7106, 0.4475, 0.9592], ["Al", 0.7635, 0.0182, 0.6857], ["O", 0.7521, 0.4042, 0.7324], ["O", 0.0919, 0.4713, 0.6072], ["O", 0.8589, 0.1595, 0.5344], ["O", 0.0794, 0.7337, 0.6465], ["Al", 0.1411, 0.0585, 0.7757], ["Al", 0.4734, 0.7908, 0.824], ["O", 0.7952, 0.5741, 0.8472], ["O", 0.449, 0.216, 0.831], ["O", 0.0231, 0.2548, 0.7016], ["Al", 0.2822, 0.2392, 0.8261], ["Ba", 0.2482, 0.5034, 0.4858], ["O", 0.1011, 0.0712, 0.6417], ["Ba", 0.2124, 0.9934, 0.4919], ["O", 0.3729, 0.1921, 0.6934], ["Al", 0.2227, 0.0916, 0.6063], ["O", 0.6675, 0.2734, 0.5132], ["Al", 0.6491, 0.344, 0.9252], ["O", 0.2484, 0.2772, 0.4567], ["Al", 0.4895, 0.0604, 0.8138], ["Al", 0.7309, 0.8959, 0.8291], ["O", 0.6533, 0.9916, 0.7226], ["Al", 0.2457, 0.9669, 0.8481], ["Ba", 0.5427, 0.0056, 0.9198], ["O", 0.4756, 0.4552, 0.804], ["O", 0.0645, 0.7239, 0.9576], ["Ba", 0.8997, 0.2556, 0.7726], ["O", 0.843, 0.6663, 0.6846], ["O", 0.1102, 0.114, 0.4248], ["O", 0.6261, 0.6459, 0.5345], ["O", 0.1795, 0.0449, 0.7233], ["O", 0.1303, 0.1272, 0.9839], ["O", 0.4991, 0.798, 0.7715], ["O", 0.9323, 0.2481, 0.966], ["Al", 0.3374, 0.5302, 0.8163], ["O", 0.7017, 0.3375, 0.8197], ["O", 0.4717, 0.464, 0.4538], ["Ba", 0.4584, 0.2214, 0.4862], ["O", 0.6169, 0.7889, 0.8471], ["O", 0.7683, 0.7758, 0.4539], ["O", 0.2167, 0.5198, 0.9577], ["O", 0.7965, 0.3326, 0.8976], ["O", 0.2368, 0.1246, 0.8606], ["O", 0.915, 0.0171, 0.7079], ["Ba", 0.5886, 0.2429, 0.7347], ["Al", 0.7738, 0.1644, 0.488], ["O", 0.9608, 0.9536, 0.4578], ["O", 0.7994, 0.2583, 0.4461], ["Ba", 0.9717, 0.0196, 0.9105], ["O", 0.1083, 0.5783, 0.8833], ["O", 0.5562, 0.2405, 0.9572], ["O", 0.0753, 0.5547, 0.694], ["O", 0.6069, 0.7465, 0.6948], ["O", 0.6042, 0.1442, 0.4175], ["O", 0.9361, 0.5104, 0.9443], ["O", 0.4219, 0.0801, 0.7668], ["O", 0.2401, 0.5536, 0.7761], ["Ba", 0.9673, 0.8904, 0.5995], ["Al", 0.0543, 0.1007, 0.6917], ["O", 0.7316, 0.1692, 0.6698], ["Ba", 0.5181, 0.8329, 0.4897], ["Al", 0.5461, 0.8678, 0.7237], ["Al", 0.7246, 0.2158, 0.5578], ["O", 0.1423, 0.0586, 0.5631], ["O", 0.4033, 0.9165, 0.7036], ["Ba", 0.0097, 0.743, 0.8305], ["Ba", 0.8662, 0.4246, 0.6714], ["Al", 0.9949, 0.7002, 0.6931], ["O", 0.2939, 0.5275, 0.6416], ["Al", 0.2502, 0.425, 0.6016], ["O", 0.3089, 0.9966, 0.9538], ["O", 0.2576, 0.2629, 0.616], ["O", 0.4112, 0.9396, 0.8444]]}, "definitions": "The barrier for holes is the channel's valence edge less the insulator's, and that for electrons is the insulator's conduction edge less the channel's. By our own rule, the glass's valence edge passes over one filled level for every 20 anions, which in oxides usually puts it 0.2 to 0.7 eV under the highest, and with nitrogen can put it further. Its conduction edge passes over up to as many empty levels that are spread over fewer than ten atoms.", "run_times": ["r²SCAN and HSE06 on the channel's crystal in our DFT code (8 atoms): 26 s on 16 vCPUs (Intel Xeon).", "melt, quench and vibrations of the glass with PET-MAD, 6 runs (108 atoms): 1,023 to 2,710 s each on 4 vCPUs (AMD EPYC, Intel Xeon).", "r²SCAN relaxation of the glass in our DFT code, 6 runs (108 atoms): 114 to 522 s each on 16 vCPUs (AMD EPYC, Intel Xeon).", "levels of the glass in our DFT code, once with HSE06 and twice with dielectric-dependent PBE0, 6 runs (108 atoms): 257 to 480 s each on 16 vCPUs (Intel Xeon).", "melt and quench of the insulator on the channel with PET-MAD, 10 runs (219 atoms): 889 to 1,910 s each on 16 vCPUs (AMD EPYC, Intel Xeon).", "r²SCAN relaxation of the stack in our DFT code, 10 runs (219 atoms): 110 to 265 s each on 16 vCPUs (AMD EPYC, Intel Xeon)."]}